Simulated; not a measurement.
{"material": "amorphous SiO₂/largely crystalline HfO₂ with an oxide layer of 75% Al and 25% Ac", "family": "dipole layers between amorphous silica and largely crystalline hafnia", "design": {"dopant": "Ac", "codopant": "Al", "share": 75}, "added_cations_1e14_per_cm2": {"Ac": 1.81, "Al": 5.44}, "method": "Learned potentials made this structure. NEP89 quenched the two films, and PET-MAD relaxed them, and then, with every mass set to 25 u, melted the middle of the stack at 5000 K, held it at 3200 K for 4.5 ps, cooled it to 1400 K in 9 ps and then to 100 K, and relaxed it. r²SCAN at 500 eV (PAW, Γ point, dipole correction) then relaxed it for up to 12 steps, towards 0.12 eV/Å. Atoms tagged 0 stayed where the potentials put them, and those tagged 2 moved as one body. The undoped stacks' and crystalline oxides' values were calculated beforehand in the DFT code, with the same PAW files. A threshold shift is the vacuum step of a blank, which is the same stack with a layer of HfO₂, less this stack's.", "check_against_measurements": "This method missed its check: for six elements, differences between mean shifts were 0.32 V off, where 0.25 was allowed and predicting no change gives 0.44. That supports a large change's direction, and not its size. The other quantities are unchecked. No measured shift was compared for Ac. Measured with Al alone, in other stacks: +40 mV for each 10¹⁴/cm² (Suarez-Segovia et al., IEEE Electron Device Letters), and +0.12 V for 0.56 nm of its oxide (Zheng et al., IEEE Transactions on Electron Devices, 2022).", "limits": "There is no silicon channel, gate metal or fixed charge, and the layer was put at the interface by hand. The potentials have no explicit long-range electrostatics. PET-MAD's energies favour large dipoles more than r²SCAN's do, so it probably exaggerates differences between layers. The slab's free faces can set its gap. The melt's height is fixed by an assumed volume for each oxide, which the added thickness mostly repeats.", "note": "This is one small glass. Its step scatters from glass to glass by 0.6 to 1.2 V, depending on the layer, so only the mean of many is a prediction. A state's shares are as the DFT code divides it among the atoms, and another division would give other shares.", "zero_of_the_shifts": "The blank only adds HfO₂ to HfO₂, which should shift nothing, yet its vacuum step lies 0.26 ± 0.05 V from that of the stack with no layer, for an unknown cause. So the zero of these shifts is unsure by about that much, and those from the blank were mostly more negative than the measured ones. This layer's mean shift is negative from the blank and positive from the stack with no layer, so the calculation doesn't show which way it moves a threshold.", "threshold_shift_of_all_cells_V": {"mean": -0.082, "standard_error": 0.082, "cells": 128, "mean_from_the_stack_with_no_layer": 0.183}, "r2SCAN": {"vacuum_step_hafnia_less_silica_eV": -1.704, "slab_gap_eV": 3.645, "highest_filled_state_shares": {"O": 0.94, "Si": 0.0, "Hf": 0.03, "Al": 0.03, "Ac": 0.0}, "lowest_empty_state_shares": {"O": 0.44, "Si": 0.0, "Hf": 0.55, "Al": 0.01, "Ac": 0.01}, "threshold_shift_V": 0.614, "largest_force_left_eV_per_angstrom": 0.369, "dopants": {"Ac": {"effective_coordination_number": 5.29, "oxygen_bond_angstrom": 2.553, "share_of_its_oxygens_on_Si": 0.42, "share_of_its_oxygens_on_Hf": 0.67}, "Al": {"effective_coordination_number": 3.94, "oxygen_bond_angstrom": 1.762, "share_of_its_oxygens_on_Si": 0.11, "share_of_its_oxygens_on_Hf": 0.84}}, "Si_O_Si_bridges": 46, "oxygens_on_one_Si": 5, "O_O_bonds": 0}, "structure_from_the_learned_potentials": {"cell_angstrom": [10.5, 10.5, 29.0], "elements": "O O O Si O O Si Si O O O O O O Si O O Si Si O O O Si O O Si Si Si Si O O O Si Si O O O O O O O O O Si O Si O O O O O O Si Si Si O Si O Si O Si O O Si O Si Si O O O O O O O Hf Hf O O O Hf O O O Hf O Hf Hf O O O O Hf O Hf O O Hf O Hf O Hf O O Hf O Hf O O O O O O Hf O O O O Hf Hf Hf O O O O O Hf O Hf O O O Hf Hf Hf O O Hf O Hf O O O O O Al O O Ac Al O O Al O O O O Al O O Al Al O O Ac", "tags": "01010100010011000111100111110000001010000111001100110011100000001111001121211112211112222111111121111222212212222111221122211112121121122122112111111111111111111111", "positions_angstrom": [[1.491, 1.993, 8.93], [2.312, 4.201, 10.394], [9.067, 2.102, 5.424], [5.0, 8.638, 11.955], [9.126, 8.83, 7.582], [2.816, 5.643, 12.706], [10.117, 4.784, 8.306], [3.852, 3.66, 6.593], [1.049, 8.034, 7.648], [5.073, 8.647, 10.317], [8.272, 7.332, 5.581], [5.706, 0.946, 8.151], [7.193, 2.39, 9.636], [0.292, 10.2, 8.834], [5.2, 6.271, 7.208], [8.322, 10.027, 5.386], [3.523, 3.583, 8.153], [0.777, 0.764, 9.908], [2.116, 4.378, 12.013], [9.392, 6.381, 11.909], [8.841, 8.99, 11.721], [2.605, 4.09, 5.681], [10.39, 8.672, 8.584], [1.882, 10.464, 10.834], [9.368, 3.291, 15.838], [7.147, 2.836, 11.182], [8.623, 0.179, 11.552], [9.659, 4.818, 11.448], [1.323, 4.971, 6.055], [8.034, 4.657, 5.778], [4.728, 7.453, 6.202], [4.507, 6.543, 8.655], [7.152, 0.854, 8.902], [3.943, 8.838, 6.498], [2.618, 7.882, 10.239], [4.949, 4.838, 6.503], [10.04, 4.759, 9.886], [9.481, 3.463, 7.602], [6.614, 1.457, 5.705], [8.233, 0.871, 7.683], [0.058, 4.29, 5.316], [7.689, 10.392, 10.083], [5.654, 3.275, 11.72], [3.966, 7.944, 9.32], [1.112, 4.947, 7.683], [1.286, 8.006, 6.036], [0.489, 4.317, 12.261], [3.774, 2.054, 10.411], [4.82, 10.1, 6.071], [6.773, 6.34, 7.469], [8.284, 3.944, 11.623], [10.194, 7.749, 9.864], [9.26, 3.594, 5.985], [5.319, 1.043, 6.561], [2.774, 2.955, 9.44], [3.472, 9.094, 12.375], [4.272, 2.39, 11.941], [9.29, 6.03, 7.666], [9.034, 8.709, 5.957], [0.013, 8.662, 5.308], [8.076, 6.075, 6.585], [2.578, 8.879, 5.647], [1.52, 6.485, 5.558], [8.101, 0.973, 6.06], [6.095, 9.456, 12.852], [2.183, 8.959, 11.393], [9.931, 7.858, 11.453], [0.852, 8.358, 12.14], [3.565, 8.89, 8.077], [4.25, 2.17, 6.165], [4.614, 1.3, 13.131], [7.399, 1.43, 11.991], [6.883, 5.34, 22.986], [9.239, 7.181, 14.866], [4.171, 5.577, 23.086], [4.804, 8.521, 19.422], [1.533, 1.74, 15.148], [4.222, 3.128, 15.378], [9.533, 7.25, 19.001], [4.287, 1.674, 23.125], [8.195, 0.226, 23.128], [7.659, 1.549, 17.496], [4.172, 7.132, 14.952], [1.011, 8.533, 18.665], [7.994, 9.782, 18.621], [6.952, 7.268, 22.299], [1.389, 3.533, 21.516], [5.249, 7.29, 23.519], [10.469, 3.457, 23.105], [9.601, 3.14, 18.874], [5.21, 0.014, 19.019], [0.287, 3.137, 17.104], [10.42, 8.722, 16.99], [6.755, 0.597, 13.925], [8.148, 1.318, 20.734], [5.276, 7.126, 12.442], [9.545, 9.048, 22.921], [4.31, 6.718, 18.614], [2.618, 5.521, 18.461], [6.954, 2.491, 14.759], [3.426, 1.164, 14.992], [8.011, 8.025, 23.692], [8.298, 6.15, 21.155], [9.161, 5.077, 22.679], [5.678, 1.924, 21.692], [6.527, 10.341, 17.136], [2.701, 2.084, 22.044], [4.881, 5.364, 21.271], [2.45, 0.928, 19.885], [2.317, 4.99, 22.523], [2.966, 10.466, 23.285], [8.47, 8.981, 21.21], [6.373, 3.846, 21.537], [7.131, 4.482, 19.581], [3.391, 9.069, 20.902], [3.471, 1.515, 17.231], [10.244, 6.737, 23.165], [4.16, 8.904, 22.755], [6.106, 5.615, 18.202], [3.439, 8.266, 16.344], [4.618, 3.624, 23.6], [5.479, 10.485, 23.245], [8.006, 3.264, 22.584], [8.785, 0.241, 13.33], [2.023, 4.19, 19.776], [9.205, 5.094, 19.424], [5.294, 8.659, 17.2], [9.372, 1.769, 22.462], [4.413, 4.366, 18.093], [0.193, 0.32, 23.073], [2.921, 9.287, 18.257], [9.31, 0.973, 19.022], [6.815, 0.084, 21.62], [9.537, 6.905, 16.737], [5.345, 0.443, 15.553], [2.864, 7.318, 22.981], [1.674, 0.188, 21.552], [7.577, 6.585, 17.068], [1.281, 6.795, 21.774], [5.786, 8.738, 21.352], [0.215, 1.821, 20.968], [10.442, 5.054, 21.046], [0.823, 8.764, 21.888], [0.107, 9.994, 19.637], [3.474, 0.488, 18.637], [2.095, 4.091, 17.018], [9.988, 0.992, 10.941], [10.459, 10.452, 15.162], [3.633, 3.237, 17.016], [2.647, 9.773, 15.334], [10.493, 1.157, 17.385], [5.79, 3.814, 15.048], [10.246, 5.221, 17.652], [2.971, 3.112, 12.632], [6.6, 4.189, 16.636], [1.674, 6.94, 19.794], [4.284, 6.119, 13.5], [5.699, 5.203, 14.074], [1.982, 7.071, 17.161], [7.77, 2.867, 16.334], [8.213, 8.289, 19.541], [6.645, 7.41, 19.435], [7.594, 9.826, 15.478], [6.994, 7.441, 14.429]]}, "structure_after_r2SCAN": {"cell_angstrom": [10.5, 10.5, 29.0], "elements": "O O O Si O O Si Si O O O O O O Si O O Si Si O O O Si O O Si Si Si Si O O O Si Si O O O O O O O O O Si O Si O O O O O O Si Si Si O Si O Si O Si O O Si O Si Si O O O O O O O Hf Hf O O O Hf O O O Hf O Hf Hf O O O O Hf O Hf O O Hf O Hf O Hf O O Hf O Hf O O O O O O Hf O O O O Hf Hf Hf O O O O O Hf O Hf O O O Hf Hf Hf O O Hf O Hf O O O O O Al O O Ac Al O O Al O O O O Al O O Al Al O O Ac", "tags": "01010100010011000111100111110000001010000111001100110011100000001111001121211112211112222111111121111222212212222111221122211112121121122122112111111111111111111111", "positions_angstrom": [[1.491, 1.993, 8.93], [2.294, 4.171, 10.36], [9.067, 2.102, 5.424], [5.012, 8.689, 11.841], [9.126, 8.83, 7.582], [2.889, 5.595, 12.599], [10.117, 4.784, 8.306], [3.852, 3.66, 6.593], [1.049, 8.034, 7.648], [5.067, 8.745, 10.212], [8.272, 7.332, 5.581], [5.706, 0.946, 8.151], [7.218, 2.407, 9.586], [0.314, 10.191, 8.814], [5.2, 6.271, 7.208], [8.322, 10.027, 5.386], [3.523, 3.583, 8.153], [0.78, 0.768, 9.878], [2.136, 4.336, 11.977], [9.396, 6.376, 11.92], [8.821, 8.925, 11.692], [2.605, 4.09, 5.681], [10.39, 8.672, 8.584], [1.863, 10.467, 10.83], [9.433, 3.543, 15.638], [7.151, 2.866, 11.128], [8.617, 0.184, 11.49], [9.677, 4.802, 11.444], [1.323, 4.971, 6.055], [8.034, 4.657, 5.778], [4.728, 7.453, 6.202], [4.507, 6.543, 8.655], [7.152, 0.854, 8.902], [3.943, 8.838, 6.498], [2.623, 7.866, 10.223], [4.949, 4.838, 6.503], [10.049, 4.771, 9.885], [9.481, 3.463, 7.602], [6.614, 1.457, 5.705], [8.233, 0.871, 7.683], [0.058, 4.29, 5.316], [7.685, 10.364, 10.059], [5.648, 3.311, 11.629], [3.966, 7.946, 9.299], [1.112, 4.947, 7.683], [1.286, 8.006, 6.036], [0.507, 4.31, 12.25], [3.795, 2.026, 10.326], [4.82, 10.1, 6.071], [6.773, 6.34, 7.469], [8.28, 3.972, 11.602], [10.215, 7.728, 9.85], [9.26, 3.594, 5.985], [5.319, 1.043, 6.561], [2.772, 2.939, 9.413], [3.498, 9.118, 12.314], [4.298, 2.376, 11.838], [9.29, 6.03, 7.666], [9.034, 8.709, 5.957], [0.013, 8.662, 5.308], [8.076, 6.075, 6.585], [2.578, 8.879, 5.647], [1.52, 6.485, 5.558], [8.101, 0.973, 6.06], [6.15, 9.473, 12.687], [2.199, 8.962, 11.358], [9.967, 7.844, 11.43], [0.874, 8.349, 12.118], [3.565, 8.89, 8.077], [4.25, 2.17, 6.165], [4.675, 1.262, 12.963], [7.401, 1.455, 11.9], [6.756, 5.377, 22.617], [9.46, 7.203, 14.8], [4.044, 5.614, 22.717], [4.725, 8.527, 19.059], [1.568, 1.885, 15.037], [4.328, 3.19, 15.083], [9.729, 7.422, 18.836], [4.161, 1.712, 22.756], [8.068, 0.263, 22.759], [7.667, 1.604, 17.187], [4.153, 7.102, 14.736], [1.046, 8.72, 18.543], [8.026, 9.792, 18.283], [6.826, 7.305, 21.93], [1.262, 3.57, 21.147], [5.122, 7.327, 23.15], [10.342, 3.495, 22.736], [9.447, 3.226, 18.494], [5.22, 0.043, 18.774], [0.456, 3.137, 16.711], [10.486, 8.887, 16.846], [6.759, 0.632, 13.809], [8.021, 1.346, 20.375], [5.292, 7.151, 12.213], [9.418, 9.085, 22.552], [4.199, 6.803, 18.079], [2.472, 5.53, 18.123], [7.076, 2.557, 14.536], [3.463, 1.214, 14.812], [7.885, 8.063, 23.323], [8.171, 6.187, 20.786], [9.034, 5.114, 22.31], [5.551, 1.961, 21.323], [6.574, 10.339, 16.906], [2.575, 2.121, 21.674], [4.754, 5.402, 20.902], [2.371, 0.943, 19.517], [2.19, 5.027, 22.154], [2.839, 10.504, 22.916], [8.343, 9.018, 20.841], [6.246, 3.883, 21.168], [6.986, 4.433, 19.316], [3.253, 9.135, 20.538], [3.545, 1.609, 16.972], [10.117, 6.774, 22.796], [4.034, 8.941, 22.386], [6.077, 5.588, 17.958], [3.448, 8.248, 16.101], [4.491, 3.662, 23.231], [5.352, 10.522, 22.876], [7.879, 3.302, 22.215], [8.804, 0.244, 13.193], [1.981, 4.146, 19.408], [9.123, 5.161, 18.988], [5.306, 8.725, 16.908], [9.246, 1.806, 22.093], [4.416, 4.382, 17.918], [0.066, 0.357, 22.704], [2.957, 9.358, 17.932], [9.276, 1.122, 18.716], [6.688, 0.122, 21.25], [10.019, 6.937, 16.617], [5.385, 0.565, 15.37], [2.737, 7.355, 22.612], [1.548, 0.225, 21.183], [8.137, 6.108, 17.365], [1.154, 6.832, 21.405], [5.659, 8.776, 20.983], [0.066, 1.904, 20.573], [10.354, 5.118, 20.69], [0.696, 8.801, 21.519], [0.064, 10.143, 19.438], [3.51, 0.557, 18.354], [2.229, 4.148, 16.582], [9.97, 0.997, 10.862], [10.544, 10.42, 14.969], [3.759, 3.323, 16.729], [2.697, 9.829, 15.099], [10.487, 1.218, 17.103], [5.89, 3.863, 14.751], [10.724, 5.259, 17.618], [2.974, 3.039, 12.553], [6.597, 4.283, 16.358], [1.775, 7.014, 19.489], [4.383, 6.119, 13.317], [5.869, 5.285, 13.812], [1.795, 7.15, 16.78], [7.856, 3.0, 16.13], [8.215, 8.292, 19.187], [6.585, 7.464, 19.035], [7.575, 9.769, 15.229], [7.34, 7.463, 13.86]]}, "run_times": ["melt and quench of 2 cells with the learned potential PET-MAD, 64 runs (164 atoms): 2,962 to 7,570 s each on 4 vCPUs (AMD EPYC).", "r²SCAN relaxation, 128 runs (164 atoms): 256 to 1,338 s each on 16 vCPUs (AMD EPYC, Intel Xeon).", "HSE06 single point, 4 runs (164 atoms): 573 to 1,251 s each on 16 vCPUs (AMD EPYC, Intel Xeon)."]}